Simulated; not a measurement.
{"formula": "Nb5Si3B", "space_group": "P6_3/mcm", "property": "vacancy", "of": {"defect": "Si vacancy", "ends_as": "B on Si's site beside a vacancy of B", "charge": 0}, "method": {"name": "r²SCAN supercell, relaxed in a fixed cell", "program": "dft", "known_error": "In 25 pure metals the vacancy's energy was 0.3 eV from the measured one on average and up to 1.1 eV off; no alloy or metallic compound was checked, and of magnetic compounds only two oxides, whose O vacancies were 0.3 and 0.9 eV too high."}, "notes": ["It is in a supercell of 54 atoms that repeats every 9.3 Å.", "In the compound the chemical potential of Si is at most its element's, and wherever it is lower, the vacancy costs less by as much."], "values": {"formation_energy_with_its_atom_put_in_its_element_eV": 1.94, "the_same_with_no_atom_moved_eV": 3.63, "element_as": "Si (space group Fd-3m)", "change_of_net_moment_muB": 0.0}, "structure": {"cell": {"a": 7.639, "c": 5.262}, "sites": [["Nb", "4d", "1/3", "2/3", 0], ["Nb", "6g", 0.2473, 0, 0.25], ["Si", "6g", 0.5978, 0, 0.25], ["B", "2b", 0, 0, 0]], "relaxed_in": "r²SCAN", "starting_structure": "a calculated one from the Materials Project"}, "ground_state": {"method": "r²SCAN", "program": "dft", "energy_above_hull_meV_per_atom": 0, "magnetic_order": "none"}, "notes_on_the_results": {"notes": ["Relaxing moves the nearest atoms: 9 Nb by between 0.11 Å inwards and 0.01 Å outwards; 2 Si by 0.09 Å outwards on average. One B atom moves into the empty site and leaves its own, so the defect is an antisite beside a vacancy of B. The distances that shorten by 0.4 Å or more, to under 3.6 Å, are 2 B–Nb from 4.41 to 2.59 Å, 2 B–Nb from 5.14 to 2.63 Å, 1 B–Nb from 5.90 to 2.68 Å, 1 B–Nb from 4.38 to 2.94 Å, 1 B–Si from 4.75 to 3.04 Å and 1 B–Si from 6.04 to 3.25 Å.", "A learned potential (PET-OMat) gave DFT its first guess, and found no other low minimum by pushing the atoms around this vacancy. The potential also relaxed nearby atoms of other elements into the empty site. Only its lowest result was a further starting structure for DFT, with one B moved in from 3.3 Å away. That led to the lowest form. A form with the site still empty could persist behind a barrier, which wasn't calculated. Such a search can miss a still lower form. Also relaxed: the same site from its first guess, 1.48 eV higher (its largest move is Nb's 0.10 Å)."]}, "run_times": {"this_property": ["The learned potential PET-OMat, relaxations of a supercell with a vacancy (53 atoms, 1 defect position): 31 s on 16 vCPUs (AMD EPYC).", "r²SCAN relaxation in a fixed cell (53 atoms, 3×3×3 k-mesh, 5 steps): 34 s on 16 vCPUs (AMD EPYC).", "r²SCAN single point, 5 runs: from 13 s (18 atoms, 588 k-points) to 83 s (53 atoms, 196 k-points) on 16 vCPUs, summing to 3.5 min.", "r²SCAN single point (18 atoms, 81 k-points): 11 s on 4 vCPUs (AMD EPYC).", "r²SCAN relaxation in a fixed cell, 2 runs (3×3×3 k-mesh, 4 steps): 2.4 min (53 atoms) and 5.3 min (54 atoms) on 4 vCPUs (Intel Xeon).", "r²SCAN single point, 2 runs (53 atoms, 3×3×3 k-mesh, spin-polarised): 4.4 to 6.5 min each on 4 vCPUs (Intel Xeon).", "r²SCAN single point (53 atoms, 196 k-points): 2.4 min on 16 vCPUs (Intel Xeon).", "Together these used 3.1 vCPU-hours.", "Its runs, timed or not, include those on the perfect crystal, but not any shared ones behind its element's energy.", "Besides those, the learned potential PET-OMat, relaxations with an atom of another element moved into the empty site: 2 min on 16 vCPUs (AMD EPYC), for 64 vacancies at once."]}}